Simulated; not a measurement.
{"fragment": "RhCl(CO)2", "formula": "RhC2O2Cl", "covered_by": "CH3CH(CH2)CH3*, 3 in the cell, or 3.0 a nm²", "abbreviations": {"CH3CH(CH2)CH3": "isobutyl, C4H9"}, "face": "RhAl(110)", "about": "Part of a network of reactions for the thermal atomic layer deposition of RhAl on itself. The slab was cut from the crystal at rev-vdW-DF2's lattice (a = 2.990 Å), and is 6.4 Å thick, with its lowest 50% of atoms held and Al and Rh outermost. In rev-vdW-DF2 it had the lowest surface energy of 8 endings of 5 low-index faces that aren't polar, each in its smallest cell, at chemical potentials midway between those of the film's equilibria with its two neighbouring solids. In rev-vdW-DF2's tests of this slab with Cl, CO and an adatom, a finer k-mesh than the energies' moved an energy of adsorption by up to 0.04 eV (2.3%), a wider cell (where the site was the same) by 0.009 eV (0.5%), and more held layers by 0.06 eV (3.7%), where the percentages are of those energies' mean size.", "method": "Plane-wave PAW DFT in our DFT code. rev-vdW-DF2 made the structures and vibrations, from starts that learned potentials proposed, and r²SCAN+rVV10, optB88-vdW and RPBE are single points on those structures. optB88-vdW is close kin to rev-vdW-DF2, so their agreement shows little. RPBE has no dispersion, so it binds large fragments too weakly, to the slab and to each other. A star marks what is adsorbed. Energies are electronic, with no zero-point energy unless they say so. PET-MAD ran with D3 dispersion. The slab is Al32Rh32, with its lowest 32 atoms held, in a cell of 1.01 nm² by 25 Å, with a dipole correction. Its k-mesh is 2×2 shifted for structures and 3×3 for energies, which are extrapolated from a Gaussian smearing of 0.2 eV. Each energy had a search for lower electronic states. rev-vdW-DF2's also tested for a magnet, and the other methods have spin only where it found one. In a bond or a structure the slab's atoms are marked (s) and the layer's (l), and z is from the slab's highest atom under the layer alone. Atoms count as bonded within 1.22 times the sum of their covalent radii plus 0.1 Å, and hollows of different stacking aren't told apart. Wavenumbers are with the slab held still, so by the reduced mass the stretch of a bond to one of its atoms is too low, by up to about half where that atom is much the lighter. The layer is held still too, so the stretch of a heavy atom's bond to one of its light atoms can be several times too low. The layer's copies are spectators, and whatever the equation names is added to them. Every structure has that same count, which stay whole on the slab but are arranged anew, and its energy is taken against the layer alone, as its own search arranged it, which needn't be the lowest way. What is added can squeeze the spectators into the rest of a small cell, which can cost more than on a wide face at this coverage. Only a metal atom that is added, bare or in a complex, may bond to spectators, and not if one of its ligands is their like. Any other bond to one counts as another species, and so as another step. Whether such a layer would form, or last at a process's temperature, isn't tested here.", "the_layer_alone_in_rev-vdW-DF2": {"copies_by_their_bonds": {"C to 1 Rh": 3}}, "known_errors": ["Against 9 binding energies of H, O and small molecules on Ru, Rh and Ir, derived from measurements, the mean absolute error was 0.33 eV (29% of the mean size) in rev-vdW-DF2, 0.49 (43%) in r²SCAN+rVV10, 0.33 (29%) in optB88-vdW and 0.29 (25%) in RPBE. In rev-vdW-DF2, all of them were too strong. RPBE's error is mostly that of NH₃ and two alkanes, which it binds too weakly or not at all. In rev-vdW-DF2, 7 differences between them of over 0.2 eV (0.61 on average) were 25% off, and 100% had the right sign. So rev-vdW-DF2 missed our pass mark (0.2 eV and 25%, with differences under 50% off and 85% right in sign). Trends between faces are barely tested. No measured case had a halogen, a precursor or a large ligand, or was on Mo or a compound.", "In all 26 whole reactions that were checked against tabulated enthalpies (of metal halides, carbonyls and RuO₄), all four methods put the way from the gaseous precursor to the film too far uphill, by a mean 1.6 to 1.9 eV a molecule (47% to 57% of the mean size). Their spread doesn't show this error, and how it's shared among the steps is unknown.", "That check is of clean faces. Among spectators only two values were checked, water's binding among O on Ru and CO's barrier to burning among O on Rh (with 0.44 of a layer, against the measured 0.5), and the mean absolute error was 0.18 eV (20% of the mean size) in rev-vdW-DF2, 0.33 (37%) in r²SCAN+rVV10, 0.18 (21%) in optB88-vdW and 0.27 (30%) in RPBE. These are too few for a pass.", "A lower arrangement may exist. A fragment that is no step's reactant has seldom had such a start.", "Of 161 random states and tops on covered faces, a search twice as long from another seed found one lower by over 0.1 eV for 29 (18%), by 1.12 eV at most, and only a higher one for 25. It found one for 1 of the 2 that had none.", "In 14 random cases with no spin in the narrower cells, VASP's r²SCAN+rVV10 gave the saddles' heights over their two ends within 0.008 eV of this program's on average (1.0% of their mean size), and 0.04 eV at worst."], "search": "The learned potential PET-MAD relaxed 56 starts, and then 32 changes to the lowest. The starts brought the free molecule down onto the layer or into a hole in it, or took its poses from the clean face, so a lower form may lie behind a barrier. Some were set aside, as it broke up (4 starts). Another learned potential relaxed the lowest again. DFT relaxed 6 of the proposed structures.", "reaction": "RhCl(CO)2(g) → RhCl(CO)2*", "its_energy_eV": {"covered": {"rev-vdW-DF2": -3.17, "r²SCAN+rVV10": -3.7, "optB88-vdW": -3.16, "RPBE": -0.83, "range": "2.87 eV, 106% of their mean size (0.54 eV without RPBE)", "signs": "agree"}, "clean": {"rev-vdW-DF2": -3.34, "r²SCAN+rVV10": -3.7, "optB88-vdW": -3.29, "RPBE": -1.86}}, "rise_from_the_clean_face_eV": {"rev-vdW-DF2": 0.17, "r²SCAN+rVV10": -0.01, "optB88-vdW": 0.13, "RPBE": 1.03, "range": "1.04 eV, 310% of their mean size (0.18 eV without RPBE)", "signs": "too near zero to tell"}, "entrance": "PET-MAD pressed the molecule through the layer onto the slab and lifted it off in several ways, and DFT relaxed only the highest point of the lowest one or two, with the height of its centre held and springs that keep its bonds from stretching far, which can raise it. A point whose layer then moved by over 0.8 Å is passed over, so the easiest way in may be lower. It lay 6.2 Å from the slab, and at -0.24 eV against the free molecule in rev-vdW-DF2. So no clear barrier over the gas was seen, but the potential may hide one further in. The layer moved by up to 0.7 Å in that relaxation, so a point further in may lie higher.", "in_rev-vdW-DF2": {"bonded": "Rh to 1 Al and 2 Rh; C to 1 Rh (×2); Cl to 1 Al and 1 Rh; Rh to a spectator's H", "bonded_on_the_clean_face": "Rh to 1 Al and 2 Rh; C to 1 Rh (×2); Cl to 1 Al and 1 Rh", "bonds_to_the_slab_Å": {"Rh1–Al(s)": [2.41], "Rh1–Rh(s)": [2.76, 2.87], "C2–Rh(s)": [2.02], "C4–Rh(s)": [1.96], "Cl6–Al(s)": [2.44], "Cl6–Rh(s)": [2.69]}, "own_bonds_Å": {"Rh1–C2": 1.97, "C2–O3": 1.19, "Rh1–C4": 2.01, "C4–O5": 1.19, "Rh1–Cl6": 2.58}, "bader_charge_e": -1.4, "bader_charges_e": {"Rh1": -0.06, "C2": 0.75, "O3": -1.11, "C4": 0.77, "O5": -1.11, "Cl6": -0.64}, "work_function_eV": {"the_layer_alone": 4.27, "with_it": 4.49}, "wavenumbers_cm-1": "90 98 113 136 153 167 177 205 216 233 387 389 420 446 454 563 1722 1767", "to_the_nearest_spectators_Å": ["Rh1–H(l) 1.90", "O3–H(l) 2.21", "Cl6–C(l) 3.22"], "structure_Å": "Rh1 0.00 0.00 2.00; C2 -0.09 1.96 2.02; O3 -0.18 2.63 3.01; C4 -1.97 -0.37 1.89; O5 -2.61 -0.47 2.88; Cl6 0.44 -2.54 2.09; Al(s) 1.04 -0.41 -0.13; Rh(s) 0.08 2.07 0.02; Rh(s) -1.78 -0.40 -0.07; Al(s) -0.79 -2.83 0.00; Rh(s) 1.86 -2.91 -0.16; H(l) 1.64 -0.23 2.93; H(l) 0.54 4.57 2.25; C(l) 0.24 -5.65 2.90"}, "doubts": ["Some of these results are doubtful; see the notes after them."], "notes_on_the_results": {"doubts": ["In rev-vdW-DF2 2 of 5 starts of RhCl(CO)2* on the clean face didn't stay as they were. The lowest of those became Rh(CO)2* + Cl*, 0.73 eV below the given state, which may be short-lived.", "On PET-MAD 31 of 112 starts of RhCl(CO)2* on the clean face broke up, so it may split as it lands. Its state is only the lowest that stayed whole."]}, "run_times": ["a search for a fragment's layers with the learned potential PET-MAD (168 atoms): 3,981 s on 16 vCPUs (AMD EPYC).", "anneals by molecular dynamics, and relaxations with a learned potential, and not DFT (103 atoms): 115 s on one shared H100.", "relaxations with a learned potential, and not DFT, 2 runs (103 to 109 atoms): 2 to 4 s each on one shared H100.", "rev-vdW-DF2 relaxation of a slab in our DFT code, 10 runs (103 to 109 atoms): 120 to 521 s each on 16 vCPUs (AMD EPYC, Intel Xeon).", "rev-vdW-DF2 single point on a slab in our DFT code, with a search for lower electronic states, 7 runs (103 to 109 atoms): 24 to 1,149 s each on 16 vCPUs (AMD EPYC, Intel Xeon).", "a search for a fragment's poses with the learned potential PET-MAD (70 atoms): 886 s on 16 vCPUs (AMD EPYC).", "a search for a fragment's poses among spectators with the learned potential PET-MAD (109 atoms): 1,316 s on 16 vCPUs (Intel Xeon).", "r²SCAN+rVV10 single point on a slab in our DFT code, with a search for lower electronic states, 4 runs (103 to 109 atoms): 106 to 322 s each on 16 vCPUs (AMD EPYC, Intel Xeon).", "optB88-vdW single point on a slab in our DFT code, with a search for lower electronic states, 4 runs (103 to 109 atoms): 48 to 157 s each on 16 vCPUs (AMD EPYC, Intel Xeon).", "RPBE single point on a slab in our DFT code, with a search for lower electronic states, 4 runs (103 to 109 atoms): 24 to 52 s each on 16 vCPUs (AMD EPYC, Intel Xeon).", "rev-vdW-DF2 force constants of an adsorbate by finite differences in our DFT code (109 atoms): 568 s on 16 vCPUs (Intel Xeon).", "rev-vdW-DF2 relaxation with a molecule's height held in our DFT code, with the learned potential PET-MAD choosing the steps, 2 runs (109 atoms): 155 to 290 s each on 16 vCPUs (AMD EPYC, Intel Xeon)."]}